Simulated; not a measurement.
{"formula": "HfIrPtZn", "space_group": "F-43m", "property": "plasma frequency and Fermi velocity", "method": {"name": "r²SCAN", "program": "The DFT code and BoltzTraP2 26.3.1", "known_error": "In our tests on 28 metals, its plasma frequencies missed the measured ones by 13% in the median and were mostly too high, most of all in the magnets Fe and FeSn, at 1.7 and 2.6 times the measured."}, "notes": ["BoltzTraP2 interpolated the bands from 120 irreducible k-points. The sums over the Fermi surface are at 300 K, without spin–orbit coupling. The plasma frequency is Drude's, unscreened. All electrons are taken to have one mean free path λ, which isn't calculated. Correlations that make electrons heavier are left out."], "structure": {"cell": {"a": 6.334}, "sites": [["Hf", "4a", 0, 0, 0], ["Ir", "4c", 0.25, 0.25, 0.25], ["Pt", "4d", 0.75, 0.75, 0.75], ["Zn", "4b", 0.5, 0.5, 0.5]], "relaxed_in": "r²SCAN", "starting_structure": "a calculated one from the Alexandria database"}, "values": {"plasma_frequency_eV": 5.8, "rms_fermi_velocity_1e5_m_per_s": 6.41, "resistivity_times_mean_free_path_1e-16_ohm_m2": 9.75}, "ground_state": {"method": "r²SCAN", "program": "dft", "energy_above_hull_meV_per_atom": 87, "magnetic_order": "none"}, "notes_on_the_results": {"notes": ["On their own k-mesh, these sums have 0.50 states per eV and atom at the Fermi level."]}, "run_times": {"this_property": ["r²SCAN single point with band energies, 3 runs (4 atoms, 9×9×9 k-mesh): from 5 s (bands at 56 k-points) to 19 s (bands at 320 k-points) on 4 vCPUs (Intel Xeon), summing to 31 s.", "BoltzTraP2, band interpolation and Boltzmann transport, 2 runs (4 atoms, 3 bands): 6 s (120 irreducible k-points) and 8 s (56 irreducible k-points) on 4 vCPUs (AMD EPYC).", "Together these used 3.0 vCPU-minutes."]}}